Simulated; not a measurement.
{"formula": "HgInVI6", "space_group": "P312", "property": "band gap", "method": {"name": "HSE06, without phonons or spin–orbit coupling", "program": "dft", "known_error": "In our tests HSE06 left no gap in two magnets that are measured to have one of about 1 eV or more."}, "notes": ["The calculation keeps the crystal's symmetry, so it could miss a gap that needs orbitals or charges to order, or atoms to pair.", "The remaining notes are on the crystal's structure and ground state.", "r²SCAN+U+rVV10 can choose the wrong magnetic order, or give one to a crystal that really has none."], "caution": "The crystal's structure or ground state is in some doubt; see the notes after the results.", "structure": {"cell": {"a": 7.353, "c": 7.021}, "sites": [["Hg", "1a", 0, 0, 0], ["In", "1d", "1/3", "2/3", 0.5], ["V", "1f", "2/3", "1/3", 0.5], ["I", "6l", 0.3597, 0.0079, 0.2641]], "relaxed_in": "r²SCAN+U+rVV10 (U = 1 eV on V)", "starting_structure": "a calculated one from the Alexandria database"}, "values": {"band_gap_eV": 0.0, "sizes_of_the_largest_moments_within_atomic_spheres_μB": {"V": 2.66, "Hg": 0.33}}, "ground_state": {"method": "r²SCAN+U+rVV10", "program": "dft", "energy_above_hull_meV_per_atom": 103, "band_gap_eV": 0.0, "band_gap_with_spin_orbit_eV": 0.0, "magnetic_order": "antiferromagnetic", "kind_of_order_is_decided_in_this_method": false}, "notes_on_the_results": {"notes": ["The bands touch, cross or nearly do, so any gap is under 0.05 eV.", "The band edges aren't followed once the gap has closed, so how far the bands overlap or have crossed is unknown.", "The remaining notes are on the crystal's structure and ground state.", "The crystal's relaxation moved far from the starting structure.", "The crystal's strongest bonds, judged by their lengths, formed layers before its relaxation, and now form a three-dimensional network.", "The magnetic order is undecided, since the lowest states are too close to rank with confidence.", "In its magnetic order, a distortion strains the crystal by up to 0.2% and shifts atoms by up to 0.01 Å, which is averaged out in the structure that is given.", "The crystal comes out as a metal with its U, which suits insulators: a U favours moments, and an order of charges or orbitals that would open a gap can be missed."]}, "run_times": {"this_property": ["HSE06 single point with band energies, 2 runs (18 atoms, 18 k-points, bands at 13 k-points, spin-polarised): 5.8 to 6.9 min each on 32 vCPUs (Intel Xeon).", "PBEsol+U single point, 2 runs (18 atoms, 4 k-points, spin-polarised): 11 to 20 s each on 4 vCPUs (Intel Xeon).", "PBEsol+U search for the lowest filling of the orbitals (18 atoms, 4 k-points, spin-polarised, light settings): 16 s on 4 vCPUs (Intel Xeon).", "Together these used 6.8 vCPU-hours."]}}